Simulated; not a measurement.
{"formula": "KYVBr6", "space_group": "P-31c", "property": "orbital make-up of the electronic states", "method": {"name": "r²SCAN+U+rVV10 (U = 1 eV on V), with Löwdin's projections of the states", "program": "our DFT code", "known_error": "In our tests on eleven compounds of Cr to Ni, VASP's U, which acts on other orbitals than our DFT code's, gave the d states 1 to 9 points more of the valence edge, in one made the lowest empty state another band's, and moved the d states' centre up by up to 0.4 eV and the anion's p down by up to 0.6 in the five where those were compared, while another choice of orbitals often changes a share by 10 to 60% of itself."}, "notes": ["Our DFT code projects the states on free atoms' orbitals, made orthogonal by Löwdin's method, and our own script averages over energy, so counts and shares are approximate.", "A shell's centre is the mean energy of the middle 80% of its filled states, over all its element's atoms, and its marks are the means around their 10% and 90% points. Its count includes its share of the bonds, so a formally empty shell has one too.", "Energies are from the valence-band top, and states are counted down to −17 eV. A shell may have gaps between its marks, so its centre is a mean and needn't be a level. Weight in a distant band can pull a mark far out, and the centre too.", "The U lowers the filled states of the shell that it acts on and raises the empty ones, so these figures depend on its size.", "The shares of the highest filled and the lowest empty state are means over any states that are degenerate with them. Those within 0.3 eV can differ, since a flatter band nearby can outweigh that state.", "The rest of the states lies in shells that aren't named, such as most elements' outer s, or in no orbital, as between the atoms. Most metals' empty p shells aren't projected on, so their neighbours' counts and shares take in part of that weight.", "The d shell of Y is wide enough to take in part of the neighbours' states, so its weight in the filled states can be too high.", "These states are calculated without spin–orbit coupling, which would split Br 4p.", "The remaining notes are on the crystal's structure and ground state.", "In our tests on five chlorides and bromides, the gap in r²SCAN with a U was up to 1.5 eV too narrow.", "r²SCAN+U+rVV10 can choose the wrong magnetic order, or give one to a crystal that really has none."], "caution": "The crystal's structure or ground state is in some doubt; see the notes after the results.", "structure": {"cell": {"a": 7.011, "c": 13.975}, "sites": [["K", "2b", 0, 0, 0], ["Y", "2c", "1/3", "2/3", 0.25], ["V", "2d", "2/3", "1/3", 0.25], ["Br", "12i", 0.0146, 0.3737, 0.6378]], "relaxed_in": "r²SCAN+U+rVV10 (U = 1 eV on V)", "starting_structure": "a calculated one from the Alexandria database"}, "values": {"filled_shells": {"K 3p": {"electrons_per_atom": 6.0, "centre_eV": -13.17, "lower_mark_eV": -13.2, "upper_mark_eV": -13.1}, "Y 4d": {"electrons_per_atom": 1.6, "centre_eV": null, "lower_mark_eV": null, "upper_mark_eV": -2.2}, "V 3d": {"electrons_per_atom": 3.6, "centre_eV": -0.73, "lower_mark_eV": -3.3, "upper_mark_eV": 0.0}, "Br 4p": {"electrons_per_atom": 5.5, "centre_eV": -2.77, "lower_mark_eV": -3.9, "upper_mark_eV": -1.8}}, "shares_within_0.3_eV_of_the_valence_band_top_percent": {"V 3d": 85, "Br 4p": 13, "Y 4d": 1, "the rest": 1}, "shares_within_0.3_eV_of_the_conduction_band_bottom_percent": {"Y 4d": 56, "V 3d": 28, "Br 4p": 9, "the rest": 7}, "shares_of_the_highest_filled_state_percent": {"V 3d": 82, "Br 4p": 17, "Y 4d": 1}, "shares_of_the_lowest_empty_state_percent": {"V 3d": 50, "Y 4d": 36, "Br 4p": 8, "the rest": 7}, "other_spins_edge_below_the_valence_band_top_eV": 1.61, "other_spins_edge_above_the_conduction_band_bottom_eV": 0.08, "top_and_bottom_have_opposite_spins": false}, "ground_state": {"method": "r²SCAN+U+rVV10", "program": "our DFT code", "energy_above_hull_meV_per_atom": 30, "magnetic_order": "ferromagnetic", "kind_of_order_is_decided_in_this_method": false}, "notes_on_the_results": {"notes": ["Part of Y 4d lies far down, among the s bands, which pull its lower mark down to −14.4 eV, and can pull its centre too, which comes out at −4.30 eV, so neither is given as a value.", "The highest energy at which K 3p holds most of the states is −13.10 eV, and the next band begins 8.55 eV above that.", "The remaining notes are on the crystal's structure and ground state.", "The magnetic order is undecided, since the lowest states are too close to rank with confidence. The spins lie 7.0 Å or more apart and hardly couple, so they would be paramagnetic at all but the lowest temperatures."]}, "run_times": {"this_property": ["Our DFT code, r²SCAN+U+rVV10 single point with density of states (18 atoms, 48 k-points, 324-point k-mesh for the density of states, spin-polarised): 2.7 min on 16 vCPUs (Intel Xeon)."]}}